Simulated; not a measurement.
{"formula": "CaNiRhAs2", "space_group": "P4/nmm", "property": "relaxed structure and formation energy", "method": {"name": "r²SCAN", "program": "dft", "known_error": "On compounds other than oxides and halides in our tests, it missed measured formation enthalpies by 0.06 eV per atom and volumes by 1.6% on average. Its competing phases and elements may have used any of our builds. Put on one zero, their energies agreed within 0.13 meV per atom in nine of ten, but about one magnetic run in fifty ended in another state."}, "notes": ["A learned potential took the relaxation's first steps, and DFT finished it. No distortion of lower symmetry was looked for, except any that an order of spins or orbitals brings, so the crystal may be unstable against one.", "The hull is built from a list of measured and predicted phases of these elements, in the same method. Most of those were relaxed by a learned potential and then loosely by DFT, which in a few left the potential's cell as it was.", "In our tests the cohesive energies of 22 transition metals missed by 0.4 eV per atom on average, and a compound carries its elements' errors in proportion.", "The states at the Fermi level are averaged over about 0.1 eV.", "A label such as As1 counts that element's sites, in the structure's order.", "Our list of phases has no other structure of this formula, so none was compared."], "values": {"formation_energy_eV_per_atom": -0.819, "energy_above_hull_meV_per_atom": 0, "cohesive_energy_eV_per_atom": 4.4, "band_gap_eV": 0.0, "states_at_fermi_level_per_eV_per_atom": 0.62, "unenhanced_sommerfeld_coefficient_mJ_per_K2_per_mol_of_atoms": 1.47, "density_g_per_cm3": 6.96, "volume_Å3_per_atom": 16.78, "magnetic_order": "none", "dimensions_of_bonding": 3, "is_polar": false, "nearest_neighbours_Å": {"Ni–As": 2.31, "Rh–As": 2.5, "Ca–As": 3.13}, "neighbours": {"Ca": "8 As (4 at 3.13 and 4 at 3.15 Å)", "Ni": "5 As (1 at 2.31 and 4 at 2.37 Å) [distorted NiAs₅ square pyramid]", "Rh": "4 As at 2.50 Å and 4 Rh at 2.94 Å [RhAs₄ tetrahedron]", "As1": "4 Ni at 2.37 Å and 4 Ca at 3.13 Å", "As2": "1 Ni at 2.31 Å, 4 Rh at 2.50 Å and 4 Ca at 3.15 Å"}, "shortest_distances_of_other_pairs_Å": {"Ca–Ni": 3.17, "Ca–Rh": 3.26, "Ni–Ni": 3.73}, "lowest_mixture_of_other_formulas": [{"formula": "CaNi2As2", "space_group": "I4/mmm", "share_of_atoms": 0.5, "formation_energy_eV_per_atom": -0.726, "structure_is_from": "the Materials Project"}, {"formula": "Ca5Rh19As12", "space_group": "P-62m", "share_of_atoms": 0.348, "formation_energy_eV_per_atom": -0.804, "structure_is_by_analogy": true}, {"formula": "CaAs", "space_group": "P-62m", "share_of_atoms": 0.103, "formation_energy_eV_per_atom": -1.288, "structure_is_from": "the Materials Project"}, {"formula": "RhAs2", "space_group": "P2_1/c", "share_of_atoms": 0.048, "formation_energy_eV_per_atom": -0.568, "structure_is_from": "the Materials Project"}], "energy_above_that_mixture_meV_per_atom": -15}, "structure": {"origin_choice": 2, "cell": {"a": 4.159, "c": 9.699}, "sites": [["Ca", "2c", 0.25, 0.25, 0.2589], ["Ni", "2c", 0.25, 0.25, 0.6181], ["Rh", "2a", 0.75, 0.25, 0], ["As", "2b", 0.75, 0.25, 0.5], ["As", "2c", 0.25, 0.25, 0.8564]], "relaxed_in": "r²SCAN", "before_relaxation": {"source": "a guess, made by putting other elements into another crystal's structure, and relaxing or resizing it with learned potentials", "space_group": "P4/nmm", "origin_choice": 2, "cell": {"a": 4.15, "c": 9.745}, "sites": [["Ca", "2c", 0.25, 0.25, 0.2596], ["Ni", "2c", 0.25, 0.25, 0.6181], ["Rh", "2a", 0.75, 0.25, 0], ["As", "2b", 0.75, 0.25, 0.5], ["As", "2c", 0.25, 0.25, 0.8563]]}}, "notes_on_the_results": {"notes": ["Through its 8 As, Ca shares faces with 4 Ca and 5 Ni, edges with 4 Ca and 4 Rh, and corners with 4 Ca, 4 Ni and 8 Rh. Through its 5 As, Ni shares faces with 5 Ca, edges with 4 Ni, and corners with 4 Ca, 4 Ni (Ni–As–Ni 122°) and 4 Rh. Through its 4 As, Rh shares edges with 4 Ca and 4 Rh, and corners with 8 Ca, 4 Ni and 4 Rh (Rh–As–Rh 112°).", "The formation energy is relative to fcc Ca, ferromagnetic fcc Ni, fcc Rh and black As (not its usual form).", "The relaxed crystal is itself among the listed phases, one built by analogy with a form of LaNiRhAs₂.", "No lower state came from starting with parallel or opposed spins."]}, "run_times": {"relaxation_and_ground_state": ["The learned potential PET-OMat, first guess at the structure, which DFT may not use (10 atoms): 10 s on 4 vCPUs (AMD EPYC).", "r²SCAN single point, 10 runs: from 8 s (10 atoms, 196 k-points, spin-polarised, light settings) to 40 s (20 atoms, 98 k-points, spin-polarised, light settings) on 4 vCPUs (AMD EPYC), summing to 2.5 min.", "r²SCAN single point, 2 runs (20 atoms, spin-polarised, light settings): 19 s (100 k-points) and 21 s (108 k-points) on 16 vCPUs (AMD EPYC).", "r²SCAN relaxation, 2 runs (10 atoms): 12 s (256 k-points, 6 steps) and 13 s (576 k-points, 4 steps) on 16 vCPUs (AMD EPYC).", "r²SCAN single point with band energies (10 atoms, 256 k-points, bands at 144 k-points): 9 s on 16 vCPUs (AMD EPYC).", "Together these used 30 vCPU-minutes."]}}